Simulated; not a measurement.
{"formula": "SnF4", "space_group": "I4_1/amd", "property": "electronic permittivity and Born charges", "method": {"name": "HSE06 perturbation theory, with the ions held, on the structure from r²SCAN", "program": "dft", "known_error": "In our tests of HSE06 on 19 crystals without moments, the electronic permittivity was typically 2% from the measured one, and at worst 35% too low."}, "notes": ["The indices and the reflectance, at normal incidence, hold well below the gap and above the vibrations, and the polarisability is by Clausius and Mossotti's relation. A single permittivity is a mean over directions, and the single index and the reflectance follow from the mean electronic permittivity. The principal indices are listed lowest first, and the birefringence is their spread.", "Tensors have x along a and y in the plane of a and b, and a Born tensor is that of the atom at its site's listed position, with a row for each direction of the field.", "The structure's stability wasn't tested in HSE06.", "The values leave out spin–orbit coupling.", "The remaining notes are on the crystal's structure and ground state.", "The gap of a halide in r²SCAN is typically 25 to 35% too narrow, by our tests."], "structure": {"origin_choice": 2, "cell": {"a": 6.36, "c": 5.83}, "sites": [["Sn", "4a", 0, 0.75, 0.125], ["F", "16h", 0, 0.0574, 0.1915]], "relaxed_in": "r²SCAN", "starting_structure": "a calculated one from the Open Quantum Materials Database"}, "values": {"electronic_permittivity": 2.41, "refractive_index": 1.55, "principal_refractive_indices": [1.507, 1.577, 1.577], "birefringence": 0.07, "reflectance_below_the_gap": 0.047, "electronic_polarisability_Å3_per_formula_unit": 4.51, "electronic_permittivity_tensor": [[2.49, 0, 0], [0, 2.49, 0], [0, 0, 2.27]], "born_charges_e": [{"site": "Sn", "mean": 4.16, "tensor": [[4.32, 0, 0], [0, 4.32, 0], [0, 0, 3.84]]}, {"site": "F", "mean": -1.04, "tensor": [[-0.69, 0, 0], [0, -1.47, 0.31], [0, 0.33, -0.96]]}]}, "ground_state": {"method": "r²SCAN", "program": "dft", "energy_above_hull_meV_per_atom": 7, "magnetic_order": "none"}, "notes_on_the_results": {"notes": ["The remaining notes are on the crystal's structure and ground state.", "The crystal lies 7 meV per atom above another structure of this formula, a measured one (COD 1528582) in space group I4/mmm."]}, "run_times": {"this_property": ["HSE06 single point (10 atoms, 3×3×3 k-mesh): 6 s on 16 vCPUs (Intel Xeon).", "HSE06 DFPT permittivity and Born charges with their ground state (10 atoms, 3×3×3 k-mesh, further k-points of its own for the field's response): 25 s on 16 vCPUs (Intel Xeon).", "Together these used 8.3 vCPU-minutes."]}}